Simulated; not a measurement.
{"material": "amorphous In₆₂Al₃₈ oxide", "family": "amorphous oxide semiconductors", "design": {"base": "In", "second": "Al", "second_percent": 38, "third": null, "third_percent": 0, "fourth": null, "fourth_percent": 0}, "nominal_atomic_percent": {"Al": 15.2, "In": 24.8, "O": 60.0}, "method": "One cell of this glass, which learned potentials quenched from the melt and DFT then relaxed. One cell's values scatter about the glass's. Springs kept the hot anions from pairing. So fast a quench leaves more disorder than a real glass has, and the composition may really crystallise or unmix. VASP then calculated the cells in r²SCAN+rVV10 at one k-point, without spin. A cell counts as relaxed if no force is over 0.15 eV/Å. A learned potential proposes how the ions follow a strain or a field, and directions in which it slides are pinned. That can leave one cell's modulus a fifth too high. The moduli are Voigt's averages, an upper bound. Neighbours are counted within 1.32 times the cation's usual distance to its three nearest anions, and their means are over the cations. The mean bond length averages each kind of bond's median. The formation energy is from the elements' crystals and molecules, whose runs had their own cutoff and k-meshes, with no correction. The electrons' responses are plain r²SCAN's. The spectrum is of independent electrons on a finer mesh, with the empty bands raised by HSE06's shift. Tauc's line is fitted where α is 30,000 to 200,000 per cm, and no gap is given where it ends well below the cells' lowest transitions. The index is at 633 nm, from ε∞ in a finite field, with that spectrum's dispersion.", "check_against_measurements": {"summary": "Against measurements on dense films and bulk glasses of oxides and oxynitrides, this method's mean error, and its root-mean-square error in a change, were: density 1% low and 5% (45 cases); Young's modulus 18% low and 21% (29 cases); index 1% high and 3% (34 cases); dielectric constant κ 3% low and 37% (76 cases); Tauc gap 13% low and 23% (31 cases, and 1 with no value). Over amorphous materials of all sorts, they were 1% high and 2% for 50 bond lengths, and 1% high and 13% for 53 coordination numbers. No formation energy or thermal conductivity was compared.", "properties": {"density": {"bar": "met", "least_change_taken_as_resolved": "12%"}, "Young's modulus": {"bar": "missed, with an error in a change of 21% (23% among films), against a bar of 11% and 64% for predicting no change", "least_change_taken_as_resolved": "26%"}, "refractive index": {"bar": "missed, with an error in a change of 4.1% among films, against a bar of 3.5% and 19% for predicting no change", "least_change_taken_as_resolved": "7%"}, "dielectric constant κ": {"bar": "missed, with an error in a change of 37% (45% among films), against a bar of 15% and 90% for predicting no change", "least_change_taken_as_resolved": "57%"}, "mean bond length": {"bar": "missed, with an error in a change of 2.7% among films, against a bar of 2% and 22% for predicting no change", "least_change_taken_as_resolved": "4%"}, "mean coordination number": {"bar": "missed, with an error in a change of 13% (15% among films), against a bar of 10% and 69% for predicting no change", "least_change_taken_as_resolved": "17%"}}}, "atoms_in_the_cell": {"Al": 16, "In": 24, "O": 60}, "density_g_per_cm3": 5.507, "youngs_modulus_gpa": 108.016, "mean_coordination": 5.025, "mean_bond_length_angstrom": 2.028, "formation_energy_ev_per_atom": -2.348, "static_dielectric_constant": 13.082, "refractive_index": 1.93, "bulk_modulus_gpa": 82.409, "shear_modulus_gpa": 42.143, "electronic_dielectric_constant": 3.586, "hse06_gap_between_levels_at_gamma_ev": 2.873, "failures": [], "structure_from_the_learned_potential": {"cubic_cell_side_angstrom": 10.792, "positions_angstrom": {"Al": [[8.45, 0.095, 3.208], [10.24, 6.404, 5.046], [4.06, 4.717, 5.077], [4.329, 7.691, 6.365], [7.02, 6.221, 10.271], [8.281, 8.099, 1.912], [9.036, 2.029, 10.677], [9.546, 9.02, 6.283], [5.408, 8.722, 9.387], [0.181, 8.801, 3.234], [1.571, 7.179, 9.869], [1.218, 7.43, 7.236], [9.597, 7.849, 9.182], [5.318, 1.495, 7.353], [3.198, 7.033, 3.372], [6.47, 9.831, 5.946]], "In": [[0.414, 10.235, 10.445], [0.326, 1.341, 7.702], [6.563, 2.289, 4.732], [9.497, 3.334, 4.178], [3.018, 10.139, 8.325], [9.66, 5.636, 1.735], [0.723, 0.996, 2.353], [7.494, 6.647, 7.22], [5.6, 0.538, 10.739], [2.759, 9.769, 4.979], [10.641, 4.588, 9.89], [3.236, 9.142, 1.189], [2.893, 2.496, 10.03], [4.184, 5.81, 0.541], [7.034, 5.756, 4.046], [1.637, 4.131, 2.614], [6.91, 3.328, 1.415], [8.178, 3.493, 7.809], [5.881, 9.288, 3.097], [2.636, 2.063, 5.454], [8.196, 10.642, 8.475], [4.975, 4.674, 8.156], [1.323, 4.493, 7.251], [3.918, 1.777, 2.41]], "O": [[1.584, 0.689, 9.289], [2.572, 0.645, 3.74], [3.149, 5.574, 2.414], [8.144, 4.508, 2.816], [9.759, 10.629, 6.952], [9.471, 9.503, 9.726], [9.148, 1.772, 8.862], [4.736, 10.604, 1.891], [4.615, 2.241, 0.422], [9.882, 4.681, 7.958], [2.599, 8.308, 6.528], [2.158, 0.249, 6.549], [2.683, 7.28, 0.362], [7.776, 8.727, 6.458], [7.769, 9.777, 1.979], [3.158, 3.533, 4.064], [4.754, 1.532, 5.678], [1.29, 9.836, 1.511], [5.49, 7.161, 10.136], [10.279, 8.22, 4.871], [4.18, 1.183, 8.626], [1.49, 8.766, 9.068], [7.93, 7.403, 9.052], [5.786, 4.434, 4.905], [2.153, 2.334, 1.373], [0.644, 4.933, 0.987], [10.261, 7.911, 7.493], [8.261, 2.94, 5.778], [4.39, 7.958, 2.477], [4.81, 8.865, 7.735], [1.91, 8.302, 3.613], [1.868, 6.254, 8.408], [0.791, 2.722, 6.244], [1.206, 3.248, 9.0], [10.644, 6.807, 10.11], [4.963, 9.065, 5.2], [10.178, 10.41, 3.394], [3.432, 4.158, 6.666], [7.191, 7.604, 3.26], [5.432, 6.415, 6.956], [3.705, 4.504, 9.759], [0.476, 2.647, 3.514], [3.812, 6.497, 4.932], [6.138, 2.972, 7.69], [8.554, 6.01, 5.543], [7.097, 10.555, 4.427], [6.143, 5.079, 0.673], [0.86, 6.148, 6.027], [8.161, 6.801, 0.743], [9.01, 3.775, 0.179], [5.726, 2.513, 2.897], [6.666, 9.92, 9.688], [10.556, 5.284, 3.713], [9.982, 7.778, 2.238], [10.257, 1.069, 0.645], [7.378, 1.65, 0.257], [8.335, 1.823, 3.227], [7.04, 5.1, 8.786], [6.62, 0.322, 7.132], [4.1, 9.694, 10.178]]}}, "structure_relaxed_by_dft": {"cubic_cell_side_angstrom": 10.774, "positions_angstrom": {"Al": [[8.436, 0.138, 3.17], [10.251, 6.411, 5.018], [4.065, 4.706, 5.072], [4.326, 7.676, 6.363], [7.003, 6.195, 10.256], [8.265, 8.115, 1.892], [9.019, 2.009, 10.657], [9.541, 9.012, 6.254], [5.38, 8.69, 9.381], [0.212, 8.821, 3.188], [1.562, 7.15, 9.87], [1.216, 7.427, 7.238], [9.563, 7.826, 9.17], [5.28, 1.484, 7.332], [3.205, 7.018, 3.369], [6.487, 9.834, 5.912]], "In": [[0.41, 10.187, 10.44], [0.325, 1.34, 7.698], [6.539, 2.286, 4.745], [9.492, 3.348, 4.19], [3.002, 10.117, 8.324], [9.664, 5.66, 1.714], [0.714, 1.012, 2.352], [7.507, 6.615, 7.195], [5.601, 0.512, 10.764], [2.762, 9.759, 4.981], [10.619, 4.561, 9.86], [3.222, 9.12, 1.218], [2.883, 2.478, 10.013], [4.184, 5.786, 0.55], [7.016, 5.771, 4.032], [1.63, 4.139, 2.613], [6.952, 3.319, 1.45], [8.152, 3.464, 7.807], [5.869, 9.286, 3.103], [2.594, 2.059, 5.427], [8.167, 10.608, 8.463], [4.968, 4.665, 8.153], [1.324, 4.484, 7.235], [3.906, 1.796, 2.416]], "O": [[1.571, 0.669, 9.296], [2.55, 0.637, 3.728], [3.157, 5.556, 2.418], [8.158, 4.541, 2.823], [9.741, 10.615, 6.94], [9.44, 9.477, 9.719], [9.127, 1.757, 8.847], [4.706, 10.586, 1.924], [4.596, 2.214, 0.422], [9.843, 4.676, 7.937], [2.589, 8.291, 6.508], [2.124, 0.251, 6.545], [2.682, 7.264, 0.373], [7.772, 8.716, 6.425], [7.74, 9.791, 1.954], [3.168, 3.525, 4.051], [4.716, 1.503, 5.654], [1.254, 9.786, 1.544], [5.465, 7.122, 10.115], [10.302, 8.226, 4.851], [4.142, 1.182, 8.597], [1.477, 8.73, 9.051], [7.9, 7.385, 9.027], [5.792, 4.426, 4.896], [2.135, 2.336, 1.366], [0.657, 4.918, 0.963], [10.234, 7.899, 7.48], [8.25, 2.913, 5.774], [4.413, 7.922, 2.47], [4.755, 8.833, 7.747], [1.934, 8.294, 3.595], [1.862, 6.233, 8.405], [0.759, 2.727, 6.224], [1.197, 3.218, 8.964], [10.612, 6.789, 10.099], [4.973, 9.056, 5.202], [10.15, 10.411, 3.387], [3.425, 4.151, 6.654], [7.198, 7.624, 3.261], [5.439, 6.407, 6.942], [3.693, 4.481, 9.751], [0.488, 2.654, 3.528], [3.819, 6.487, 4.93], [6.113, 2.962, 7.642], [8.564, 6.005, 5.506], [7.094, 10.592, 4.407], [6.143, 5.049, 0.681], [0.864, 6.141, 6.026], [8.134, 6.808, 0.734], [8.997, 3.757, 0.181], [5.731, 2.491, 2.899], [6.644, 9.882, 9.676], [10.589, 5.303, 3.681], [9.965, 7.791, 2.218], [10.244, 1.053, 0.639], [7.36, 1.64, 0.25], [8.353, 1.868, 3.151], [7.033, 5.072, 8.775], [6.595, 0.318, 7.122], [4.087, 9.674, 10.19]]}}, "run_times": ["melt and quench on the learned potential PET-MAD-S 1.6 (with VASP's single points, to correct its pressure), 5 runs (100 atoms): 3,050 to 4,756 s each on 16 vCPUs (AMD EPYC, Intel Xeon).", "r²SCAN+rVV10 relaxation in VASP, 6 runs (100 atoms): 557 to 2,786 s each on 16 vCPUs (AMD EPYC, Intel Xeon).", "r²SCAN response to a field in VASP, 4 runs (100 atoms): 1,292 to 2,407 s each on 16 vCPUs (AMD EPYC).", "r²SCAN+rVV10 force constants in VASP, 4 runs (100 atoms): 654 to 868 s each on 16 vCPUs (AMD EPYC, Intel Xeon).", "r²SCAN+rVV10 elastic constants in VASP, 6 runs (100 atoms): 997 to 1,945 s each on 16 vCPUs (AMD EPYC, Intel Xeon).", "HSE06 levels in VASP, 4 runs (100 atoms): 154 to 231 s each on 16 vCPUs (AMD EPYC).", "r²SCAN optical spectrum in VASP, 4 runs (100 atoms): 939 to 1,636 s each on 16 vCPUs (AMD EPYC).", "melt and quench on the learned potential PET-MAD-S 1.6 (100 atoms): 2,505 s on 16 vCPUs (AMD EPYC)."]}